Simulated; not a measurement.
{"formula": "C12H10ClF3O3", "space_group": "P-1", "property": "relaxed structure and formation energy", "method": {"name": "r²SCAN+rVV10", "program": "dft", "known_error": "On molecular and organic crystals with hydrogen in our tests, none with a Hubbard U, it put 14 formation energies 0.1 eV per atom below their measured enthalpies, and made volumes 5% too small, on average. Its competing phases and elements may have used any of our builds. Put on one zero, their energies agreed within 0.13 meV per atom in nine of ten, but about one magnetic run in fifty ended in another state."}, "notes": ["The hull is built from a list of measured and predicted phases of these elements, in the same method. Most of those were relaxed by a learned potential and then loosely by DFT, which in a few left the potential's cell as it was.", "The formation energy leaves out zero-point energy, which matters with so much hydrogen.", "The cohesive energy is relative to free atoms, and not to free molecules.", "An organic compound can lie far above the hull and still keep, since its bonds change only over high barriers.", "The groups are judged by their atoms' distances, and leave out bonds to metals.", "A label such as C1 counts that element's sites, in the structure's order.", "The formation energy is relative to graphite, H₂ molecules, O₂ molecules, Cl₂ molecules and F₂ molecules.", "Our list of phases has no other structure of this formula, so none was compared.", "In a crystal of molecules, the gap in r²SCAN+rVV10 was typically 35 to 45% narrower than by G₀W₀ in our tests."], "structure": {"cell": {"a": 8.101, "b": 8.63, "c": 9.579, "alpha": 76.29, "beta": 67.58, "gamma": 81.46}, "sites": [["C", "2i", 0.1034, 0.189, 0.0782], ["C", "2i", 0.146, 0.3354, 0.2546], ["C", "2i", 0.1512, 0.1971, 0.2127], ["C", "2i", 0.1627, 0.2531, 0.5198], ["C", "2i", 0.1848, 0.3646, 0.3819], ["C", "2i", 0.1958, 0.2931, 0.6375], ["C", "2i", 0.2382, 0.5156, 0.3695], ["C", "2i", 0.2527, 0.4426, 0.6232], ["C", "2i", 0.2733, 0.5561, 0.4881], ["C", "2i", 0.3527, 0.7513, 0.5842], ["C", "2i", 0.394, 0.7713, 0.9879], ["C", "2i", 0.4094, 0.6453, 0.1198], ["H", "2i", 0.11, 0.4406, 0.1813], ["H", "2i", 0.1139, 0.138, 0.5358], ["H", "2i", 0.177, 0.2064, 0.7435], ["H", "2i", 0.2308, 0.7424, 0.6866], ["H", "2i", 0.2823, 0.4686, 0.716], ["H", "2i", 0.2554, 0.8111, 1.0045], ["H", "2i", 0.4665, 0.8728, -0.0226], ["H", "2i", 0.3877, 0.8751, 0.5422], ["H", "2i", 0.4613, 0.6768, 0.6123], ["H", "2i", 0.4577, 0.7236, 0.8827], ["O", "2i", 0.2482, 0.6315, 0.2393], ["O", "2i", 0.324, 0.7057, 0.4616], ["O", "2i", 0.4578, 0.4357, 0.8747], ["Cl", "2i", 0.2192, 0.0109, 0.2945], ["F", "2i", 0.0426, 0.3306, 0.0159], ["F", "2i", 0.0257, 0.9141, 0.8802], ["F", "2i", 0.2444, 0.1357, 0.9656]], "relaxed_in": "r²SCAN+rVV10", "before_relaxation": {"source": "a measured one from the Crystallography Open Database", "space_group": "P-1", "cell": {"a": 8.617, "b": 8.685, "c": 9.723, "alpha": 77.32, "beta": 70.87, "gamma": 84.01}, "sites": [["C", "2i", 0.0765, 0.1937, 0.0958], ["C", "2i", 0.1288, 0.346, 0.2617], ["C", "2i", 0.132, 0.2086, 0.2224], ["C", "2i", 0.1482, 0.2763, 0.5219], ["C", "2i", 0.1745, 0.3798, 0.385], ["C", "2i", 0.1894, 0.3188, 0.6326], ["C", "2i", 0.2398, 0.5249, 0.3665], ["C", "2i", 0.2571, 0.4621, 0.6129], ["C", "2i", 0.2815, 0.5684, 0.4791], ["C", "2i", 0.3805, 0.7658, 0.561], ["C", "2i", 0.4043, 0.7665, 0.9966], ["C", "2i", 0.4083, 0.6438, 0.129], ["H", "2i", 0.0929, 0.4328, 0.2034], ["H", "2i", 0.1028, 0.1789, 0.5378], ["H", "2i", 0.1713, 0.2491, 0.7234], ["H", "2i", 0.2812, 0.7734, 0.6416], ["H", "2i", 0.2863, 0.4874, 0.689], ["H", "2i", 0.2994, 0.7677, 0.9816], ["H", "2i", 0.4212, 0.868, 0.0122], ["H", "2i", 0.4287, 0.8674, 0.5228], ["H", "2i", 0.4564, 0.6914, 0.5959], ["H", "2i", 0.4895, 0.7429, 0.9107], ["O", "2i", 0.2565, 0.634, 0.2339], ["O", "2i", 0.3434, 0.714, 0.4461], ["O", "2i", 0.4777, 0.4383, 0.8538], ["Cl", "2i", 0.2033, 0.0302, 0.3026], ["F", "2i", 0.0221, 0.3263, 0.0333], ["F", "2i", 0.0445, 0.9077, 0.8604], ["F", "2i", 0.1972, 0.138, 0.9904]]}}, "values": {"formation_energy_eV_per_atom": -0.459, "energy_above_hull_meV_per_atom": 296, "cohesive_energy_eV_per_atom": 4.89, "band_gap_eV": 3.06, "gap_is_direct": true, "least_direct_gap_eV": 3.06, "density_g_per_cm3": 1.63, "volume_Å3_per_atom": 10.35, "magnetic_order": "none", "covalent_groups_of_non_metals_per_formula_unit": {"C12H10ClF3O3": 1}, "dimensions_of_bonding": 0, "is_polar": false, "nearest_neighbours_Å": {"C–H": 1.08, "C–O": 1.21, "C–C": 1.34, "C–F": 1.34, "C–Cl": 1.72}, "neighbours": {"C1": "3 F (1 at 1.34 and 2 at 1.35 Å) and 1 C at 1.50 Å", "C2, C4, C6 and C8": "1 H at 1.08 Å and 2 C at 1.34 to 1.45 Å (C–C–C 119 to 129°)", "C3": "2 C at 1.34 and 1.50 Å (122° apart) and 1 Cl at 1.72 Å", "C5": "3 C (2 at 1.40 and 1 at 1.45 Å)", "C7 and C9": "1 O at 1.35 to 1.39 Å and 2 C at 1.39 to 1.40 Å", "C10": "3 H at 1.09 Å and 1 O at 1.43 Å", "C11": "3 H at 1.09 Å and 1 C at 1.49 Å", "C12": "2 O at 1.21 and 1.37 Å and 1 C at 1.49 Å", "H1, H2, H3, H4, H5, H6, H7, H8, H9 and H10": "1 C at 1.08 to 1.09 Å", "O1 and O2": "2 C at 1.35 to 1.43 Å (117 to 118° apart)", "O3": "1 C at 1.21 Å", "Cl": "1 C at 1.72 Å", "F1, F2 and F3": "1 C at 1.34 to 1.35 Å"}, "lowest_mixture_of_other_formulas": [{"formula": "C", "share_of_atoms": 0.414}, {"formula": "(H3O)(HF)F", "space_group": "P2_1/c", "share_of_atoms": 0.241, "formation_energy_eV_per_atom": -1.46, "structure_is_from": "the Materials Project"}, {"formula": "(H3O)Cl", "space_group": "R3m", "share_of_atoms": 0.172, "formation_energy_eV_per_atom": -0.969, "structure_is_from": "the Materials Project"}, {"formula": "(H3O)F", "space_group": "Pnma", "share_of_atoms": 0.172, "formation_energy_eV_per_atom": -1.363, "structure_is_from": "the Materials Project"}], "energy_above_that_mixture_meV_per_atom": 296}, "measured": ["Measured at an unlisted temperature: a = 8.617 Å, b = 8.685 Å, c = 9.723 Å, α = 77.32°, β = 70.87° and γ = 84.01° (Zhou et al., Acta Crystallographica E, 2008; COD 2218584). The relaxed volume is 10.5% smaller. In the measured cell, the relaxed fractional coordinates put the farthest atom 0.55 Å from its measured place."], "notes_on_the_results": {"notes": ["DFT reaches this structure both by itself and after a learned potential has taken the relaxation's first steps. No distortion of lower symmetry was looked for, except any that an order of spins or orbitals brings, so the crystal may be unstable against one.", "Its volume ends 10% smaller than in the measured structure from which it began. The calculation leaves out thermal and zero-point expansion.", "The strongest bonds, judged by their lengths, form separate C₁₂H₁₀O₃ClF₃ groups, and the shortest contact between those is H–F at 2.32 Å. Between atoms other than H it is F–F at 2.87 Å.", "No moments survive from a start with parallel spins.", "The band gap is direct, at the zone-boundary point k = (0.5, 0.5, 0.5). The valence bands are as high at a point near k = (0.53, −0.31, 0.19), to within 0.01 eV. Here k is in the reciprocal axes of the conventional cell."]}, "run_times": {"relaxation_and_ground_state": ["The learned potential PET-MAD, first guess at the structure, which DFT may not use (58 atoms): 37 s on 4 vCPUs (Intel Xeon).", "r²SCAN+rVV10 single point, 2 runs (58 atoms, 18 k-points, spin-polarised): 13 to 15 s each on 16 vCPUs (AMD EPYC).", "r²SCAN+rVV10 relaxation, 5 runs (58 atoms): from 12 s (18 k-points, 2 steps) to 45 s (18 k-points, 16 steps) on 16 vCPUs, summing to 2.2 min.", "r²SCAN+rVV10 single point with band energies, 2 runs (58 atoms, 18 k-points): 22 s (bands at 67 k-points) and 33 s (bands at 98 k-points) on 16 vCPUs (AMD EPYC).", "Together these used 61 vCPU-minutes."]}}